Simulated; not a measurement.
{"material": "amorphous B₀.₉Dy₀.₁O₁.₅ on 4H-SiC", "family": "amorphous insulators on GaN and silicon carbide", "design": {"channel": "4H-SiC", "host": "B", "guest": "Dy", "share": 0.1, "nitrogen": 0}, "what": "one periodic stack of amorphous B₀.₉Dy₀.₁O₁.₅ and 4H-SiC(0001), with two interfaces", "formula": "Dy5B43C120H24O84Si120", "method": "Quenched from the melt with the learned potential PET-MAD, and partly relaxed in r²SCAN (our DFT code) with the channel's inner planes held. The barriers use this stack's line-up, HSE06 edges for the channel, and dielectric-dependent PBE0 edges for the vibrating glass. The channel is two mirrored halves, whose backs are capped with hydrogen and face each other across a gap.", "check_against_measurements": {"summary": "Barriers for holes were compared with 18 photoemission values from three groups, mostly of simple oxides on GaN. A change of insulator within one group's values was 0.63 eV off, against 1.03 eV for predicting no change, but among the metal oxides alone it was hardly better than predicting no change. Barriers for electrons failed the same check (1.6 eV off, no better than no change), and oxynitrides, the interface's own dipole and the other properties are unchecked.", "properties": {"barrier for holes": {"bar": "missed, with an error in a change of 0.63 eV, where 0.5 was allowed and predicting no change gives 1.03", "least_change_taken_as_resolved": "0.65 eV"}}, "failed": {"barrier for electrons": "an error in a change of 1.63 eV, against a bar of 0.50 and 1.60 for predicting no change"}}, "known_limit": "Against 12 measured cases on GaN and SiC, ten of this method's conduction edges were within about 0.8 eV, as often high as low. MgO's was about 3 eV too low, and that of an oxide of Al and Ti 1.5 eV too high. So a change in the barrier for electrons between insulators was no better than predicting none. Where our DFT code holds a lanthanide's 4f shell in the core, it uses pslibrary's PAW files with an added f projector. That projector was set by agreement with VASP, so a repeat in VASP isn't wholly independent.", "caveats": ["The learned potential treated Dy as Y. DFT has Dy with its 4f shell in the core, so the edges leave out any 4f levels.", "By our own rule, a cell is partly crystallised if its cations' strongest Bragg peak is over half a perfect crystal's. Glassy ones have 0.15 to 0.4 of it, and some lie between.", "The hybrid's gaps of these glasses can miss those of real films by about 2 eV either way. Silica's is 9.9 eV against a measured 8.9 (Afanas'ev and Stesmans, 2000), and MgO's barriers on GaN are 2.3 eV for holes and 0.1 for electrons, against a measured 1.2 and 2.8 (Supardan and colleagues, 2019)."], "quench_ps": 13.8, "partly_crystallised": false, "strongest_bragg_peak_of_the_cations": 0.131, "barriers_ev": {"electrons": 2.958, "holes": 3.158}, "r2scan_gap_at_one_k_point_ev": 2.837, "largest_force_left_ev_angstrom": 0.135, "structure_from_learned_potential": {"lattice_angstrom": [[9.228, 5.328, 0.0], [-9.228, 5.328, 0.0], [0.0, 0.0, 47.165]], "sites_fractional": [["Si", 0.9972, 0.5026, 0.5823], ["Si", 0.1712, 0.8368, 0.5807], ["Si", 0.9918, 0.0101, 0.5841], ["Si", 0.169, 0.3417, 0.5811], ["Si", 0.3282, 0.6638, 0.5795], ["Si", 0.3307, 0.1708, 0.5786], ["Si", 0.4916, 0.5033, 0.5809], ["Si", 0.6631, 0.8323, 0.5823], ["Si", 0.4956, 0.0013, 0.5804], ["Si", 0.6626, 0.3342, 0.5796], ["Si", 0.8278, 0.6622, 0.5809], ["Si", 0.8315, 0.1686, 0.5803], ["C", 0.1635, 0.6683, 0.5673], ["C", 0.3318, 0.0033, 0.5666], ["C", 0.1612, 0.1688, 0.5684], ["C", 0.3308, 0.5023, 0.5653], ["C", 0.4976, 0.8341, 0.5684], ["C", 0.4978, 0.3382, 0.5672], ["C", 0.6638, 0.6674, 0.5682], ["C", 0.8272, 0.9991, 0.5677], ["C", 0.6635, 0.167, 0.5678], ["C", 0.8312, 0.4995, 0.5672], ["C", 0.9989, 0.8383, 0.5716], ["C", 0.9987, 0.3363, 0.5682], ["Si", 0.1659, 0.6665, 0.5276], ["Si", 0.333, 0.0002, 0.527], ["Si", 0.1647, 0.1668, 0.528], ["Si", 0.3328, 0.5001, 0.5267], ["Si", 0.5, 0.8334, 0.5279], ["Si", 0.4998, 0.3348, 0.5273], ["Si", 0.6658, 0.6668, 0.528], ["Si", 0.8323, 0.9994, 0.5279], ["Si", 0.6662, 0.1664, 0.5276], ["Si", 0.8332, 0.4998, 0.5275], ["Si", 0.9999, 0.8349, 0.5289], ["Si", 0.0002, 0.3343, 0.5281], ["C", 0.1667, 0.5, 0.5144], ["C", 0.3333, 0.8333, 0.5144], ["C", 0.1667, 1.0, 0.5144], ["C", 0.3333, 0.3333, 0.5144], ["C", 0.5, 0.6667, 0.5144], ["C", 0.5, 0.1667, 0.5144], ["C", 0.6667, 0.5, 0.5144], ["C", 0.8333, 0.8333, 0.5144], ["C", 0.6667, 1.0, 0.5144], ["C", 0.8333, 0.3333, 0.5144], ["C", 0.0, 0.6667, 0.5144], ["C", 0.0, 0.1667, 0.5144], ["Si", 0.1667, 0.5, 0.4743], ["Si", 0.3333, 0.8333, 0.4743], ["Si", 0.1667, 1.0, 0.4743], ["Si", 0.3333, 0.3333, 0.4743], ["Si", 0.5, 0.6667, 0.4743], ["Si", 0.5, 0.1667, 0.4743], ["Si", 0.6667, 0.5, 0.4743], ["Si", 0.8333, 0.8333, 0.4743], ["Si", 0.6667, 1.0, 0.4743], ["Si", 0.8333, 0.3333, 0.4743], ["Si", 0.0, 0.6667, 0.4743], ["Si", 0.0, 0.1667, 0.4743], ["C", 0.1667, 0.6667, 0.4609], ["C", 0.3333, 0.0, 0.4609], ["C", 0.1667, 0.1667, 0.4609], ["C", 0.3333, 0.5, 0.4609], ["C", 0.5, 0.8333, 0.4609], ["C", 0.5, 0.3333, 0.4609], ["C", 0.6667, 0.6667, 0.4609], ["C", 0.8333, 0.0, 0.4609], ["C", 0.6667, 0.1667, 0.4609], ["C", 0.8333, 0.5, 0.4609], ["C", 0.0, 0.8333, 0.4609], ["C", 0.0, 0.3333, 0.4609], ["Si", 0.1667, 0.6667, 0.4209], ["Si", 0.3333, 0.0, 0.4209], ["Si", 0.1667, 0.1667, 0.4209], ["Si", 0.3333, 0.5, 0.4209], ["Si", 0.5, 0.8333, 0.4209], ["Si", 0.5, 0.3333, 0.4209], ["Si", 0.6667, 0.6667, 0.4209], ["Si", 0.8333, 0.0, 0.4209], ["Si", 0.6667, 0.1667, 0.4209], ["Si", 0.8333, 0.5, 0.4209], ["Si", 0.0, 0.8333, 0.4209], ["Si", 0.0, 0.3333, 0.4209], ["C", 1.0, 0.5, 0.4076], ["C", 0.1667, 0.8333, 0.4076], ["C", 0.0, 0.0, 0.4076], ["C", 0.1667, 0.3333, 0.4076], ["C", 0.3333, 0.6667, 0.4076], ["C", 0.3333, 0.1667, 0.4076], ["C", 0.5, 0.5, 0.4076], ["C", 0.6667, 0.8333, 0.4076], ["C", 0.5, 1.0, 0.4076], ["C", 0.6667, 0.3333, 0.4076], ["C", 0.8333, 0.6667, 0.4076], ["C", 0.8333, 0.1667, 0.4076], ["Si", 1.0, 0.5, 0.3675], ["Si", 0.1667, 0.8333, 0.3675], ["Si", 0.0, 0.0, 0.3675], ["Si", 0.1667, 0.3333, 0.3675], ["Si", 0.3333, 0.6667, 0.3675], ["Si", 0.3333, 0.1667, 0.3675], ["Si", 0.5, 0.5, 0.3675], ["Si", 0.6667, 0.8333, 0.3675], ["Si", 0.5, 1.0, 0.3675], ["Si", 0.6667, 0.3333, 0.3675], ["Si", 0.8333, 0.6667, 0.3675], ["Si", 0.8333, 0.1667, 0.3675], ["C", 0.1667, 0.6667, 0.3541], ["C", 0.3333, 0.0, 0.3541], ["C", 0.1667, 0.1667, 0.3541], ["C", 0.3333, 0.5, 0.3541], ["C", 0.5, 0.8333, 0.3541], ["C", 0.5, 0.3333, 0.3541], ["C", 0.6667, 0.6667, 0.3541], ["C", 0.8333, 0.0, 0.3541], ["C", 0.6667, 0.1667, 0.3541], ["C", 0.8333, 0.5, 0.3541], ["C", 0.0, 0.8333, 0.3541], ["C", 0.0, 0.3333, 0.3541], ["H", 0.1667, 0.6667, 0.3314], ["H", 0.3333, 0.0, 0.3314], ["H", 0.1667, 0.1667, 0.3314], ["H", 0.3333, 0.5, 0.3314], ["H", 0.5, 0.8333, 0.3314], ["H", 0.5, 0.3333, 0.3314], ["H", 0.6667, 0.6667, 0.3314], ["H", 0.8333, 0.0, 0.3314], ["H", 0.6667, 0.1667, 0.3314], ["H", 0.8333, 0.5, 0.3314], ["H", 0.0, 0.8333, 0.3314], ["H", 0.0, 0.3333, 0.3314], ["Si", 0.0056, 0.5012, 0.0006], ["Si", 0.1742, 0.8398, 0.9996], ["Si", 0.0008, 0.0087, 0.0004], ["Si", 0.1663, 0.3399, 0.0006], ["Si", 0.3375, 0.6692, 0.9982], ["Si", 0.3339, 0.1704, 0.002], ["Si", 0.4999, 0.4972, 0.9995], ["Si", 0.668, 0.8323, 0.001], ["Si", 0.4967, 0.9995, 0.0006], ["Si", 0.6716, 0.3364, 0.9998], ["Si", 0.8317, 0.6751, 0.9982], ["Si", 0.837, 0.1663, 0.0016], ["C", 0.1702, 0.6705, 0.0127], ["C", 0.3346, 0.0037, 0.0148], ["C", 0.1674, 0.1725, 0.0136], ["C", 0.3358, 0.5022, 0.013], ["C", 0.5024, 0.8356, 0.0129], ["C", 0.5049, 0.3344, 0.0135], ["C", 0.6654, 0.6652, 0.0136], ["C", 0.8328, 0.9992, 0.0147], ["C", 0.6682, 0.1678, 0.0122], ["C", 0.8372, 0.5068, 0.0112], ["C", 0.003, 0.8386, 0.0112], ["C", 0.9996, 0.3345, 0.015], ["Si", 0.1676, 0.6675, 0.053], ["Si", 0.3333, 0.0003, 0.054], ["Si", 0.1664, 0.1678, 0.0536], ["Si", 0.334, 0.5007, 0.0531], ["Si", 0.5001, 0.8333, 0.0531], ["Si", 0.5012, 0.3337, 0.0535], ["Si", 0.6662, 0.6661, 0.0534], ["Si", 0.8332, 0.9997, 0.054], ["Si", 0.6666, 0.1668, 0.0532], ["Si", 0.834, 0.5017, 0.0527], ["Si", 0.0004, 0.8341, 0.0526], ["Si", 0.0002, 0.3336, 0.0541], ["C", 0.1667, 0.5, 0.0666], ["C", 0.3333, 0.8333, 0.0666], ["C", 0.1667, 1.0, 0.0666], ["C", 0.3333, 0.3333, 0.0666], ["C", 0.5, 0.6667, 0.0666], ["C", 0.5, 0.1667, 0.0666], ["C", 0.6667, 0.5, 0.0666], ["C", 0.8333, 0.8333, 0.0666], ["C", 0.6667, 1.0, 0.0666], ["C", 0.8333, 0.3333, 0.0666], ["C", 0.0, 0.6667, 0.0666], ["C", 0.0, 0.1667, 0.0666], ["Si", 0.1667, 0.5, 0.1068], ["Si", 0.3333, 0.8333, 0.1068], ["Si", 0.1667, 1.0, 0.1068], ["Si", 0.3333, 0.3333, 0.1068], ["Si", 0.5, 0.6667, 0.1068], ["Si", 0.5, 0.1667, 0.1068], ["Si", 0.6667, 0.5, 0.1068], ["Si", 0.8333, 0.8333, 0.1068], ["Si", 0.6667, 1.0, 0.1068], ["Si", 0.8333, 0.3333, 0.1068], ["Si", 0.0, 0.6667, 0.1068], ["Si", 0.0, 0.1667, 0.1068], ["C", 0.1667, 0.6667, 0.1201], ["C", 0.3333, 0.0, 0.1201], ["C", 0.1667, 0.1667, 0.1201], ["C", 0.3333, 0.5, 0.1201], ["C", 0.5, 0.8333, 0.1201], ["C", 0.5, 0.3333, 0.1201], ["C", 0.6667, 0.6667, 0.1201], ["C", 0.8333, 0.0, 0.1201], ["C", 0.6667, 0.1667, 0.1201], ["C", 0.8333, 0.5, 0.1201], ["C", 0.0, 0.8333, 0.1201], ["C", 0.0, 0.3333, 0.1201], ["Si", 0.1667, 0.6667, 0.1602], ["Si", 0.3333, 0.0, 0.1602], ["Si", 0.1667, 0.1667, 0.1602], ["Si", 0.3333, 0.5, 0.1602], ["Si", 0.5, 0.8333, 0.1602], ["Si", 0.5, 0.3333, 0.1602], ["Si", 0.6667, 0.6667, 0.1602], ["Si", 0.8333, 0.0, 0.1602], ["Si", 0.6667, 0.1667, 0.1602], ["Si", 0.8333, 0.5, 0.1602], ["Si", 0.0, 0.8333, 0.1602], ["Si", 0.0, 0.3333, 0.1602], ["C", 1.0, 0.5, 0.1734], ["C", 0.1667, 0.8333, 0.1734], ["C", 0.0, 0.0, 0.1734], ["C", 0.1667, 0.3333, 0.1734], ["C", 0.3333, 0.6667, 0.1734], ["C", 0.3333, 0.1667, 0.1734], ["C", 0.5, 0.5, 0.1734], ["C", 0.6667, 0.8333, 0.1734], ["C", 0.5, 1.0, 0.1734], ["C", 0.6667, 0.3333, 0.1734], ["C", 0.8333, 0.6667, 0.1734], ["C", 0.8333, 0.1667, 0.1734], ["Si", 1.0, 0.5, 0.2135], ["Si", 0.1667, 0.8333, 0.2135], ["Si", 0.0, 0.0, 0.2135], ["Si", 0.1667, 0.3333, 0.2135], ["Si", 0.3333, 0.6667, 0.2135], ["Si", 0.3333, 0.1667, 0.2135], ["Si", 0.5, 0.5, 0.2135], ["Si", 0.6667, 0.8333, 0.2135], ["Si", 0.5, 1.0, 0.2135], ["Si", 0.6667, 0.3333, 0.2135], ["Si", 0.8333, 0.6667, 0.2135], ["Si", 0.8333, 0.1667, 0.2135], ["C", 0.1667, 0.6667, 0.2269], ["C", 0.3333, 0.0, 0.2269], ["C", 0.1667, 0.1667, 0.2269], ["C", 0.3333, 0.5, 0.2269], ["C", 0.5, 0.8333, 0.2269], ["C", 0.5, 0.3333, 0.2269], ["C", 0.6667, 0.6667, 0.2269], ["C", 0.8333, 0.0, 0.2269], ["C", 0.6667, 0.1667, 0.2269], ["C", 0.8333, 0.5, 0.2269], ["C", 0.0, 0.8333, 0.2269], ["C", 0.0, 0.3333, 0.2269], ["H", 0.1667, 0.6667, 0.2496], ["H", 0.3333, 0.0, 0.2496], ["H", 0.1667, 0.1667, 0.2496], ["H", 0.3333, 0.5, 0.2496], ["H", 0.5, 0.8333, 0.2496], ["H", 0.5, 0.3333, 0.2496], ["H", 0.6667, 0.6667, 0.2496], ["H", 0.8333, 0.0, 0.2496], ["H", 0.6667, 0.1667, 0.2496], ["H", 0.8333, 0.5, 0.2496], ["H", 0.0, 0.8333, 0.2496], ["H", 0.0, 0.3333, 0.2496], ["O", 0.998, 0.5169, 0.6164], ["O", 0.7891, 0.8233, 0.9231], ["B", 0.2269, 0.5344, 0.7008], ["B", 0.083, 0.2719, 0.6947], ["Dy", 0.0424, 0.5506, 0.8898], ["O", 0.794, 0.7941, 0.6543], ["O", 0.9903, 0.9497, 0.7367], ["O", 0.703, 0.1756, 0.6847], ["B", 0.1023, 0.4378, 0.952], ["O", 0.3379, 0.8767, 0.6574], ["O", 0.5189, 0.703, 0.8587], ["O", 0.3265, 0.5852, 0.8247], ["B", 0.3267, 0.8666, 0.8924], ["O", 0.9881, 0.0318, 0.966], ["B", 0.6693, 0.7835, 0.6444], ["O", 0.2072, 0.8683, 0.9652], ["O", 0.492, 0.2586, 0.653], ["O", 0.3414, 0.6693, 0.9645], ["Dy", 0.9848, 0.3426, 0.7441], ["O", 0.0167, 0.4839, 0.9663], ["O", 0.3544, 0.0527, 0.9307], ["O", 0.6193, 0.8375, 0.7441], ["O", 0.4435, 0.3093, 0.9269], ["O", 0.1322, 0.2051, 0.6777], ["O", 0.0841, 0.664, 0.8124], ["B", 0.7951, 0.9487, 0.9131], ["O", 0.429, 0.185, 0.7909], ["B", 0.357, 0.1797, 0.6402], ["O", 0.9454, 0.7226, 0.7819], ["O", 0.1796, 0.3934, 0.7115], ["O", 0.5023, 0.4807, 0.9657], ["B", 0.3725, 0.6242, 0.8523], ["O", 0.6848, 0.3387, 0.964], ["O", 0.8357, 0.4137, 0.9193], ["O", 0.3187, 0.6387, 0.6141], ["O", 0.9458, 0.6964, 0.6571], ["O", 0.8341, 0.1639, 0.6147], ["O", 0.5828, 0.2818, 0.7065], ["B", 0.112, 0.0582, 0.8067], ["B", 0.3465, 0.9082, 0.6296], ["O", 0.9178, 0.7385, 0.8303], ["B", 0.8515, 0.9065, 0.8168], ["O", 0.2495, 0.0891, 0.6581], ["O", 0.8899, 0.5851, 0.8689], ["B", 0.3764, 0.1833, 0.941], ["O", 0.5166, 0.9617, 0.7215], ["Dy", 0.1466, 0.6411, 0.6493], ["O", 0.9424, 0.2325, 0.6975], ["B", 0.4614, 0.0472, 0.8576], ["O", 0.3202, 0.5205, 0.6548], ["B", 0.2111, 0.1397, 0.6832], ["Dy", 0.3649, 0.6469, 0.919], ["O", 0.6494, 0.3211, 0.6138], ["B", 0.5909, 0.9652, 0.8864], ["O", 0.809, 0.843, 0.7901], ["B", 0.4246, 0.628, 0.6717], ["O", 0.8048, 0.6306, 0.6146], ["O", 0.4846, 0.9173, 0.7713], ["B", 0.6587, 0.74, 0.8506], ["B", 0.3396, 0.9646, 0.9537], ["O", 0.469, 0.9931, 0.9661], ["O", 0.4835, 0.3194, 0.7497], ["B", 0.8258, 0.5942, 0.6408], ["O", 0.3763, 0.6296, 0.6986], ["B", 0.7013, 0.2553, 0.7079], ["B", 0.7648, 0.7801, 0.9508], ["B", 0.9161, 0.0931, 0.9528], ["O", 0.6614, 0.8262, 0.6171], ["B", 0.4707, 0.9823, 0.7482], ["O", 0.7261, 0.4706, 0.6542], ["O", 0.7436, 0.8675, 0.8365], ["B", 0.805, 0.1137, 0.6849], ["B", 0.7132, 0.6334, 0.7309], ["O", 0.1228, 0.0582, 0.778], ["B", 0.5338, 0.8183, 0.7673], ["O", 0.4891, 0.5459, 0.9187], ["O", 0.8056, 0.7386, 0.7129], ["O", 0.6839, 0.8269, 0.9662], ["O", 0.7052, 0.9477, 0.8927], ["O", 0.8179, 0.698, 0.9635], ["B", 0.7676, 0.3795, 0.9417], ["O", 0.4618, 0.5088, 0.6149], ["O", 0.7744, 0.2897, 0.7318], ["B", 0.9845, 0.7071, 0.8088], ["O", 0.5896, 0.0539, 0.8659], ["O", 0.5559, 0.7326, 0.6627], ["B", 0.0306, 0.0582, 0.7569], ["O", 0.8516, 0.1591, 0.967], ["O", 0.2416, 0.6243, 0.7818], ["O", 0.9903, 0.1571, 0.7561], ["O", 0.4731, 0.9916, 0.6153], ["O", 0.1311, 0.4684, 0.9245], ["O", 0.2108, 0.7605, 0.9051], ["B", 0.436, 0.1897, 0.7628], ["B", 0.1006, 0.5808, 0.7913], ["B", 0.6242, 0.3523, 0.6398], ["O", 0.7425, 0.9879, 0.7043], ["O", 0.1526, 0.3552, 0.9661], ["O", 0.4911, 0.7096, 0.7862], ["O", 0.4674, 0.1328, 0.836], ["B", 0.5586, 0.3703, 0.7253], ["O", 0.8397, 0.0687, 0.6587], ["B", 0.9303, 0.8704, 0.7135], ["O", 0.9685, 0.0378, 0.6182], ["B", 0.8411, 0.6569, 0.8539], ["Dy", 0.4173, 0.064, 0.6902], ["O", 0.9868, 0.0228, 0.8213], ["B", 0.8285, 0.7412, 0.777], ["B", 0.3544, 0.642, 0.7982], ["O", 0.413, 0.0704, 0.7463], ["O", 0.8942, 0.0807, 0.9242], ["O", 0.1284, 0.5703, 0.6932], ["O", 0.3321, 0.9503, 0.8701], ["B", 0.6324, 0.9286, 0.7222], ["O", 0.7231, 0.6439, 0.7592], ["O", 0.9963, 0.9013, 0.6869], ["B", 0.3277, 0.5044, 0.6245], ["O", 0.7119, 0.6539, 0.8597], ["O", 0.3256, 0.1777, 0.968], ["O", 0.2707, 0.1294, 0.7069], ["B", 0.8832, 0.0911, 0.6315], ["O", 0.614, 0.5092, 0.7174], ["B", 0.4773, 0.4468, 0.9368], ["B", 0.3704, 0.131, 0.8167], ["O", 0.2305, 0.087, 0.8233], ["O", 0.1984, 0.3734, 0.6149], ["O", 0.9906, 0.4672, 0.7794], ["O", 0.3318, 0.1716, 0.6127], ["O", 0.2722, 0.5888, 0.873], ["O", 0.4627, 0.8818, 0.9017], ["B", 0.9112, 0.8015, 0.6667], ["O", 0.2101, 0.8406, 0.6155]]}, "structure_after_r2scan": {"lattice_angstrom": [[9.228, 5.328, 0.0], [-9.228, 5.328, 0.0], [0.0, 0.0, 47.165]], "sites_fractional": [["Si", 0.9968, 0.5, 0.582], ["Si", 0.1716, 0.8336, 0.5808], ["Si", 0.9943, 0.0072, 0.5838], ["Si", 0.1696, 0.3388, 0.581], ["Si", 0.3292, 0.6615, 0.5794], ["Si", 0.3331, 0.1691, 0.5797], ["Si", 0.4935, 0.501, 0.5805], ["Si", 0.6644, 0.8304, 0.5823], ["Si", 0.4968, 0.9992, 0.5804], ["Si", 0.6641, 0.3317, 0.5793], ["Si", 0.8277, 0.6591, 0.581], ["Si", 0.8328, 0.1654, 0.5812], ["C", 0.1642, 0.6658, 0.5673], ["C", 0.3325, 0.0018, 0.567], ["C", 0.1641, 0.1671, 0.5687], ["C", 0.3316, 0.5001, 0.5653], ["C", 0.4985, 0.8321, 0.5685], ["C", 0.4989, 0.3358, 0.5674], ["C", 0.6649, 0.6659, 0.5682], ["C", 0.8288, 0.9973, 0.5678], ["C", 0.6654, 0.1645, 0.568], ["C", 0.8316, 0.4976, 0.5669], ["C", 0.9993, 0.8351, 0.5718], ["C", 0.999, 0.3335, 0.5686], ["Si", 0.1659, 0.666, 0.5276], ["Si", 0.3331, 0.0001, 0.5273], ["Si", 0.1655, 0.1666, 0.5281], ["Si", 0.3329, 0.4998, 0.5267], ["Si", 0.5002, 0.833, 0.5279], ["Si", 0.4998, 0.3344, 0.5274], ["Si", 0.666, 0.6665, 0.5279], ["Si", 0.8325, 0.9992, 0.528], ["Si", 0.6666, 0.1658, 0.5277], ["Si", 0.8332, 0.4994, 0.5274], ["Si", 1.0, 0.8342, 0.5288], ["Si", 0.0, 0.3336, 0.5282], ["C", 0.1667, 0.5, 0.5144], ["C", 0.3333, 0.8333, 0.5144], ["C", 0.1667, 1.0, 0.5144], ["C", 0.3333, 0.3333, 0.5144], ["C", 0.5, 0.6667, 0.5144], ["C", 0.5, 0.1667, 0.5144], ["C", 0.6667, 0.5, 0.5144], ["C", 0.8333, 0.8333, 0.5144], ["C", 0.6667, 1.0, 0.5144], ["C", 0.8333, 0.3333, 0.5144], ["C", 0.0, 0.6667, 0.5144], ["C", 0.0, 0.1667, 0.5144], ["Si", 0.1667, 0.5, 0.4743], ["Si", 0.3333, 0.8333, 0.4743], ["Si", 0.1667, 1.0, 0.4743], ["Si", 0.3333, 0.3333, 0.4743], ["Si", 0.5, 0.6667, 0.4743], ["Si", 0.5, 0.1667, 0.4743], ["Si", 0.6667, 0.5, 0.4743], ["Si", 0.8333, 0.8333, 0.4743], ["Si", 0.6667, 1.0, 0.4743], ["Si", 0.8333, 0.3333, 0.4743], ["Si", 0.0, 0.6667, 0.4743], ["Si", 0.0, 0.1667, 0.4743], ["C", 0.1667, 0.6667, 0.4609], ["C", 0.3333, 0.0, 0.4609], ["C", 0.1667, 0.1667, 0.4609], ["C", 0.3333, 0.5, 0.4609], ["C", 0.5, 0.8333, 0.4609], ["C", 0.5, 0.3333, 0.4609], ["C", 0.6667, 0.6667, 0.4609], ["C", 0.8333, 0.0, 0.4609], ["C", 0.6667, 0.1667, 0.4609], ["C", 0.8333, 0.5, 0.4609], ["C", 0.0, 0.8333, 0.4609], ["C", 0.0, 0.3333, 0.4609], ["Si", 0.1667, 0.6667, 0.4209], ["Si", 0.3333, 0.0, 0.4209], ["Si", 0.1667, 0.1667, 0.4209], ["Si", 0.3333, 0.5, 0.4209], ["Si", 0.5, 0.8333, 0.4209], ["Si", 0.5, 0.3333, 0.4209], ["Si", 0.6667, 0.6667, 0.4209], ["Si", 0.8333, 0.0, 0.4209], ["Si", 0.6667, 0.1667, 0.4209], ["Si", 0.8333, 0.5, 0.4209], ["Si", 0.0, 0.8333, 0.4209], ["Si", 0.0, 0.3333, 0.4209], ["C", 1.0, 0.5, 0.4076], ["C", 0.1667, 0.8333, 0.4076], ["C", 0.0, 0.0, 0.4076], ["C", 0.1667, 0.3333, 0.4076], ["C", 0.3333, 0.6667, 0.4076], ["C", 0.3333, 0.1667, 0.4076], ["C", 0.5, 0.5, 0.4076], ["C", 0.6667, 0.8333, 0.4076], ["C", 0.5, 1.0, 0.4076], ["C", 0.6667, 0.3333, 0.4076], ["C", 0.8333, 0.6667, 0.4076], ["C", 0.8333, 0.1667, 0.4076], ["Si", 1.0, 0.5, 0.3675], ["Si", 0.1667, 0.8333, 0.3675], ["Si", 0.0, 0.0, 0.3675], ["Si", 0.1667, 0.3333, 0.3675], ["Si", 0.3333, 0.6667, 0.3675], ["Si", 0.3333, 0.1667, 0.3675], ["Si", 0.5, 0.5, 0.3675], ["Si", 0.6667, 0.8333, 0.3675], ["Si", 0.5, 1.0, 0.3675], ["Si", 0.6667, 0.3333, 0.3675], ["Si", 0.8333, 0.6667, 0.3675], ["Si", 0.8333, 0.1667, 0.3675], ["C", 0.1667, 0.6667, 0.3541], ["C", 0.3333, 0.0, 0.3541], ["C", 0.1667, 0.1667, 0.3541], ["C", 0.3333, 0.5, 0.3541], ["C", 0.5, 0.8333, 0.3541], ["C", 0.5, 0.3333, 0.3541], ["C", 0.6667, 0.6667, 0.3541], ["C", 0.8333, 0.0, 0.3541], ["C", 0.6667, 0.1667, 0.3541], ["C", 0.8333, 0.5, 0.3541], ["C", 0.0, 0.8333, 0.3541], ["C", 0.0, 0.3333, 0.3541], ["H", 0.1667, 0.6667, 0.3314], ["H", 0.3333, 0.0, 0.3314], ["H", 0.1667, 0.1667, 0.3314], ["H", 0.3333, 0.5, 0.3314], ["H", 0.5, 0.8333, 0.3314], ["H", 0.5, 0.3333, 0.3314], ["H", 0.6667, 0.6667, 0.3314], ["H", 0.8333, 0.0, 0.3314], ["H", 0.6667, 0.1667, 0.3314], ["H", 0.8333, 0.5, 0.3314], ["H", 0.0, 0.8333, 0.3314], ["H", 0.0, 0.3333, 0.3314], ["Si", 0.0048, 0.4993, 0.0003], ["Si", 0.1731, 0.8366, 0.9996], ["Si", 0.0001, 0.0063, 0.0002], ["Si", 0.1659, 0.3379, 0.0005], ["Si", 0.3376, 0.6667, 0.9977], ["Si", 0.333, 0.1677, 0.0016], ["Si", 0.4997, 0.4945, 0.9995], ["Si", 0.6674, 0.8304, 0.001], ["Si", 0.4963, 0.9973, 0.0006], ["Si", 0.6716, 0.3337, 0.9994], ["Si", 0.8312, 0.6725, 0.9984], ["Si", 0.8362, 0.1642, 0.0017], ["C", 0.1699, 0.668, 0.0125], ["C", 0.3338, 0.0016, 0.0147], ["C", 0.1671, 0.1705, 0.0133], ["C", 0.3359, 0.5002, 0.0128], ["C", 0.5018, 0.8335, 0.0127], ["C", 0.5044, 0.3316, 0.0133], ["C", 0.6646, 0.663, 0.0137], ["C", 0.8324, 0.9974, 0.0148], ["C", 0.6675, 0.1657, 0.0122], ["C", 0.8366, 0.5045, 0.0109], ["C", 0.0026, 0.8366, 0.0111], ["C", 0.999, 0.3328, 0.0148], ["Si", 0.1676, 0.667, 0.0528], ["Si", 0.3332, 0.0, 0.0538], ["Si", 0.1663, 0.1675, 0.0534], ["Si", 0.334, 0.5003, 0.0529], ["Si", 0.5, 0.8328, 0.053], ["Si", 0.5012, 0.333, 0.0533], ["Si", 0.6659, 0.6656, 0.0533], ["Si", 0.833, 0.9993, 0.054], ["Si", 0.6664, 0.1663, 0.0531], ["Si", 0.8338, 0.5013, 0.0526], ["Si", 0.0004, 0.8339, 0.0526], ["Si", 0.0001, 0.3333, 0.0539], ["C", 0.1667, 0.5, 0.0666], ["C", 0.3333, 0.8333, 0.0666], ["C", 0.1667, 1.0, 0.0666], ["C", 0.3333, 0.3333, 0.0666], ["C", 0.5, 0.6667, 0.0666], ["C", 0.5, 0.1667, 0.0666], ["C", 0.6667, 0.5, 0.0666], ["C", 0.8333, 0.8333, 0.0666], ["C", 0.6667, 1.0, 0.0666], ["C", 0.8333, 0.3333, 0.0666], ["C", 0.0, 0.6667, 0.0666], ["C", 0.0, 0.1667, 0.0666], ["Si", 0.1667, 0.5, 0.1068], ["Si", 0.3333, 0.8333, 0.1068], ["Si", 0.1667, 1.0, 0.1068], ["Si", 0.3333, 0.3333, 0.1068], ["Si", 0.5, 0.6667, 0.1068], ["Si", 0.5, 0.1667, 0.1068], ["Si", 0.6667, 0.5, 0.1068], ["Si", 0.8333, 0.8333, 0.1068], ["Si", 0.6667, 1.0, 0.1068], ["Si", 0.8333, 0.3333, 0.1068], ["Si", 0.0, 0.6667, 0.1068], ["Si", 0.0, 0.1667, 0.1068], ["C", 0.1667, 0.6667, 0.1201], ["C", 0.3333, 0.0, 0.1201], ["C", 0.1667, 0.1667, 0.1201], ["C", 0.3333, 0.5, 0.1201], ["C", 0.5, 0.8333, 0.1201], ["C", 0.5, 0.3333, 0.1201], ["C", 0.6667, 0.6667, 0.1201], ["C", 0.8333, 0.0, 0.1201], ["C", 0.6667, 0.1667, 0.1201], ["C", 0.8333, 0.5, 0.1201], ["C", 0.0, 0.8333, 0.1201], ["C", 0.0, 0.3333, 0.1201], ["Si", 0.1667, 0.6667, 0.1602], ["Si", 0.3333, 0.0, 0.1602], ["Si", 0.1667, 0.1667, 0.1602], ["Si", 0.3333, 0.5, 0.1602], ["Si", 0.5, 0.8333, 0.1602], ["Si", 0.5, 0.3333, 0.1602], ["Si", 0.6667, 0.6667, 0.1602], ["Si", 0.8333, 0.0, 0.1602], ["Si", 0.6667, 0.1667, 0.1602], ["Si", 0.8333, 0.5, 0.1602], ["Si", 0.0, 0.8333, 0.1602], ["Si", 0.0, 0.3333, 0.1602], ["C", 1.0, 0.5, 0.1734], ["C", 0.1667, 0.8333, 0.1734], ["C", 0.0, 0.0, 0.1734], ["C", 0.1667, 0.3333, 0.1734], ["C", 0.3333, 0.6667, 0.1734], ["C", 0.3333, 0.1667, 0.1734], ["C", 0.5, 0.5, 0.1734], ["C", 0.6667, 0.8333, 0.1734], ["C", 0.5, 1.0, 0.1734], ["C", 0.6667, 0.3333, 0.1734], ["C", 0.8333, 0.6667, 0.1734], ["C", 0.8333, 0.1667, 0.1734], ["Si", 1.0, 0.5, 0.2135], ["Si", 0.1667, 0.8333, 0.2135], ["Si", 0.0, 0.0, 0.2135], ["Si", 0.1667, 0.3333, 0.2135], ["Si", 0.3333, 0.6667, 0.2135], ["Si", 0.3333, 0.1667, 0.2135], ["Si", 0.5, 0.5, 0.2135], ["Si", 0.6667, 0.8333, 0.2135], ["Si", 0.5, 1.0, 0.2135], ["Si", 0.6667, 0.3333, 0.2135], ["Si", 0.8333, 0.6667, 0.2135], ["Si", 0.8333, 0.1667, 0.2135], ["C", 0.1667, 0.6667, 0.2269], ["C", 0.3333, 0.0, 0.2269], ["C", 0.1667, 0.1667, 0.2269], ["C", 0.3333, 0.5, 0.2269], ["C", 0.5, 0.8333, 0.2269], ["C", 0.5, 0.3333, 0.2269], ["C", 0.6667, 0.6667, 0.2269], ["C", 0.8333, 0.0, 0.2269], ["C", 0.6667, 0.1667, 0.2269], ["C", 0.8333, 0.5, 0.2269], ["C", 0.0, 0.8333, 0.2269], ["C", 0.0, 0.3333, 0.2269], ["H", 0.1667, 0.6667, 0.2496], ["H", 0.3333, 0.0, 0.2496], ["H", 0.1667, 0.1667, 0.2496], ["H", 0.3333, 0.5, 0.2496], ["H", 0.5, 0.8333, 0.2496], ["H", 0.5, 0.3333, 0.2496], ["H", 0.6667, 0.6667, 0.2496], ["H", 0.8333, 0.0, 0.2496], ["H", 0.6667, 0.1667, 0.2496], ["H", 0.8333, 0.5, 0.2496], ["H", 0.0, 0.8333, 0.2496], ["H", 0.0, 0.3333, 0.2496], ["O", 0.9941, 0.5125, 0.6161], ["O", 0.7815, 0.8134, 0.9232], ["B", 0.2303, 0.5229, 0.7023], ["B", 0.1117, 0.2563, 0.7027], ["Dy", 0.0466, 0.5331, 0.8878], ["O", 0.7989, 0.7903, 0.653], ["O", 0.9902, 0.9272, 0.7354], ["O", 0.7364, 0.1713, 0.6886], ["B", 0.1026, 0.4364, 0.952], ["O", 0.3445, 0.8586, 0.6565], ["O", 0.5062, 0.6801, 0.8665], ["O", 0.3799, 0.548, 0.8264], ["B", 0.3368, 0.8571, 0.8906], ["O", 0.9845, 0.0275, 0.9658], ["B", 0.672, 0.7763, 0.6438], ["O", 0.2056, 0.8603, 0.965], ["O", 0.506, 0.2432, 0.654], ["O", 0.3428, 0.6645, 0.9639], ["Dy", 0.0008, 0.312, 0.752], ["O", 0.0163, 0.4823, 0.9658], ["O", 0.3511, 0.043, 0.9302], ["O", 0.6172, 0.801, 0.7427], ["O", 0.446, 0.3006, 0.9271], ["O", 0.1838, 0.1934, 0.6933], ["O", 0.0359, 0.5735, 0.8285], ["B", 0.7924, 0.938, 0.9124], ["O", 0.3814, 0.1824, 0.7919], ["B", 0.3665, 0.1728, 0.6415], ["O", 0.9361, 0.6388, 0.7906], ["O", 0.1913, 0.3923, 0.7175], ["O", 0.5038, 0.4738, 0.9658], ["B", 0.3719, 0.5872, 0.8543], ["O", 0.6878, 0.3329, 0.9635], ["O", 0.8285, 0.369, 0.918], ["O", 0.3191, 0.6337, 0.6141], ["O", 0.9508, 0.6903, 0.6555], ["O", 0.8364, 0.1559, 0.6159], ["O", 0.6038, 0.2611, 0.7103], ["B", 0.0809, 0.9764, 0.8094], ["B", 0.3478, 0.8968, 0.6289], ["O", 0.8381, 0.6219, 0.8352], ["B", 0.8171, 0.8168, 0.8165], ["O", 0.2584, 0.0861, 0.6591], ["O", 0.9041, 0.6122, 0.883], ["B", 0.3745, 0.1736, 0.9408], ["O", 0.5465, 0.9651, 0.7254], ["Dy", 0.1508, 0.6258, 0.6486], ["O", 0.9677, 0.205, 0.703], ["B", 0.46, 0.0149, 0.8519], ["O", 0.3236, 0.5139, 0.6547], ["B", 0.2403, 0.1057, 0.6883], ["Dy", 0.366, 0.6404, 0.9183], ["O", 0.6525, 0.3127, 0.6134], ["B", 0.5967, 0.9488, 0.8828], ["O", 0.7908, 0.7547, 0.7897], ["B", 0.4279, 0.6204, 0.6717], ["O", 0.7991, 0.6203, 0.6145], ["O", 0.5015, 0.8871, 0.7735], ["B", 0.6411, 0.7067, 0.8564], ["B", 0.3374, 0.957, 0.9536], ["O", 0.4676, 0.9888, 0.9661], ["O", 0.4928, 0.3088, 0.7508], ["B", 0.833, 0.5845, 0.6396], ["O", 0.3796, 0.6197, 0.6988], ["B", 0.7309, 0.2496, 0.712], ["B", 0.762, 0.7743, 0.9511], ["B", 0.9089, 0.0854, 0.9529], ["O", 0.6628, 0.8244, 0.6172], ["B", 0.5027, 0.9776, 0.7534], ["O", 0.7383, 0.4602, 0.6539], ["O", 0.6983, 0.7881, 0.8326], ["B", 0.833, 0.1021, 0.688], ["B", 0.7291, 0.607, 0.7277], ["O", 0.0853, 0.9806, 0.7807], ["B", 0.5276, 0.7764, 0.7659], ["O", 0.4829, 0.533, 0.9189], ["O", 0.7976, 0.7242, 0.7107], ["O", 0.6828, 0.8236, 0.9663], ["O", 0.7159, 0.9397, 0.889], ["O", 0.8173, 0.695, 0.9637], ["B", 0.7653, 0.3534, 0.9408], ["O", 0.4637, 0.5054, 0.6147], ["O", 0.8101, 0.295, 0.7351], ["B", 0.937, 0.6109, 0.819], ["O", 0.5883, 0.0199, 0.8593], ["O", 0.5602, 0.7241, 0.6629], ["B", 0.0117, 0.0073, 0.7597], ["O", 0.8488, 0.1554, 0.9671], ["O", 0.2579, 0.65, 0.8028], ["O", 0.9759, 0.1103, 0.7619], ["O", 0.4751, 0.9879, 0.6155], ["O", 0.1336, 0.4671, 0.9244], ["O", 0.2224, 0.7459, 0.9025], ["B", 0.4461, 0.1874, 0.7672], ["B", 0.1134, 0.5459, 0.8067], ["B", 0.6345, 0.3421, 0.64], ["O", 0.7545, 0.9658, 0.7049], ["O", 0.1519, 0.3533, 0.9659], ["O", 0.4639, 0.6525, 0.781], ["O", 0.4576, 0.0883, 0.8285], ["B", 0.5703, 0.3508, 0.7266], ["O", 0.8678, 0.0734, 0.6602], ["B", 0.9268, 0.8525, 0.7121], ["O", 0.9764, 0.0355, 0.618], ["B", 0.821, 0.6287, 0.8647], ["Dy", 0.4714, 0.0474, 0.6862], ["O", 0.9539, 0.9204, 0.8246], ["B", 0.8363, 0.6678, 0.7781], ["B", 0.367, 0.6174, 0.8033], ["O", 0.465, 0.0767, 0.7579], ["O", 0.8821, 0.0693, 0.9244], ["O", 0.1299, 0.5485, 0.6919], ["O", 0.3374, 0.9354, 0.8677], ["B", 0.6461, 0.9095, 0.7236], ["O", 0.7791, 0.5978, 0.7535], ["O", 0.9966, 0.8892, 0.686], ["B", 0.3305, 0.4991, 0.6243], ["O", 0.7084, 0.6509, 0.8718], ["O", 0.3214, 0.1679, 0.9676], ["O", 0.3024, 0.0606, 0.7071], ["B", 0.8946, 0.0889, 0.6321], ["O", 0.6167, 0.4854, 0.7159], ["B", 0.4764, 0.437, 0.9371], ["B", 0.3457, 0.0931, 0.8151], ["O", 0.2063, 0.0193, 0.8246], ["O", 0.1996, 0.3698, 0.615], ["O", 0.0504, 0.4284, 0.7907], ["O", 0.341, 0.1742, 0.6141], ["O", 0.2541, 0.5484, 0.8702], ["O", 0.4749, 0.8804, 0.9004], ["B", 0.9149, 0.7942, 0.665], ["O", 0.2116, 0.8333, 0.6156]]}, "definitions": "The barrier for holes is the channel's valence edge less the insulator's, and that for electrons is the insulator's conduction edge less the channel's. By our own rule, the glass's valence edge passes over one filled level for every 20 anions, which in oxides usually puts it 0.2 to 0.7 eV under the highest, and with nitrogen can put it further. Its conduction edge passes over up to as many empty levels that are spread over fewer than ten atoms.", "run_times": ["r²SCAN and HSE06 on the channel's crystal in our DFT code (8 atoms): 8 s on 16 vCPUs (Intel Xeon).", "melt, quench and vibrations of the glass with PET-MAD, 6 runs (125 atoms): 2,662 to 3,366 s each on 4 vCPUs (AMD EPYC).", "r²SCAN relaxation of the glass in our DFT code, 6 runs (125 atoms): 590 to 1,026 s each on 16 vCPUs (Intel Xeon).", "levels of the glass in our DFT code, once with HSE06 and twice with dielectric-dependent PBE0, 6 runs (125 atoms): 305 to 611 s each on 16 vCPUs (Intel Xeon).", "melt and quench of the insulator on the channel with PET-MAD, 10 runs (300 atoms): 1,285 to 2,053 s each on 16 vCPUs (AMD EPYC).", "r²SCAN relaxation of the stack in our DFT code, 10 runs (396 atoms): 357 to 697 s each on 16 vCPUs (Intel Xeon)."]}